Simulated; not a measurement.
{"formula": "VCrGaC", "space_group": "P-3m1", "property": "orbital make-up of the electronic states", "method": {"name": "r²SCAN, with Löwdin's projections of the states", "program": "our DFT code", "known_error": "In our tests on 61 crystals, our DFT code and VASP agreed within 0.05 eV on a centre and 1 point on a share nine times in ten, but another choice of orbitals often changes a share by 10 to 60% of itself, and typically moves a centre by 0.1 eV, or by 0.3 for an early metal's d and 0.7 for a metal's p."}, "notes": ["Our DFT code projects the states on free atoms' orbitals, made orthogonal by Löwdin's method, and our own script averages over energy, so counts and shares are approximate.", "A shell's centre is the mean energy of the middle 80% of its filled states, over all its element's atoms, and its marks are the means around their 10% and 90% points. Its count includes its share of the bonds, so a formally empty shell has one too.", "Energies are from the Fermi level, and states are counted down to −17 eV. A shell may have gaps between its marks, so its centre is a mean and needn't be a level. Weight in a distant band can pull a mark far out, and the centre too.", "Densities of states are of both spins, and are converged to about 5%, except beside narrow peaks and in dips. Those at the Fermi level are averaged over about 0.1 eV, so beside a steep edge they take in its tail.", "The rest of the states lies in shells that aren't named, such as most elements' outer s, or in no orbital, as between the atoms. Most metals' empty p shells aren't projected on, so their neighbours' counts and shares take in part of that weight.", "The remaining notes are on the crystal's structure and ground state.", "r²SCAN puts the magnetic metals Cr, Fe and Co too low in energy beside many of their compounds, so one that has been made can seem unstable, most of all where that element is among its competing phases.", "r²SCAN can give a metal moments that are too large, or that the real one lacks, and can choose the wrong order."], "caution": "The crystal's structure or ground state is in some doubt; see the notes after the results.", "values": {"filled_shells": {"V 3d": {"electrons_per_atom": 3.9, "centre_eV": -2.64, "lower_mark_eV": -6.6, "upper_mark_eV": -0.4}, "Cr 3d": {"electrons_per_atom": 5.0, "centre_eV": -2.53, "lower_mark_eV": -6.2, "upper_mark_eV": -0.5}, "Ga 4s": {"electrons_per_atom": 1.1, "centre_eV": -6.59, "lower_mark_eV": -9.8, "upper_mark_eV": -3.0}, "Ga 4p": {"electrons_per_atom": 2.3, "centre_eV": -3.6, "lower_mark_eV": null, "upper_mark_eV": -1.3}, "C 2p": {"electrons_per_atom": 3.3, "centre_eV": -4.62, "lower_mark_eV": -6.2, "upper_mark_eV": -2.7}}, "states_at_the_fermi_level_per_eV_per_atom": 0.51, "mean_states_per_eV_per_atom_in_ranges_from_the_fermi_level": {"−1.5 to 0 eV": 0.54, "−0.3 to 0 eV": 0.57, "0 to 0.3 eV": 0.46, "0 to 1.5 eV": 0.66}, "shares_at_the_fermi_level_percent": {"V 3d": 48, "Cr 3d": 38, "Ga 4p": 6, "C 2p": 4, "Ga 4s": 1, "the rest": 3}, "states_at_the_fermi_level_per_eV_per_atom_of_its_element": {"V 3d": 0.98, "Cr 3d": 0.77, "Ga 4s": 0.013, "Ga 4p": 0.13, "C 2p": 0.09}}, "structure": {"cell": {"a": 2.898, "c": 12.884}, "sites": [["V", "2d", "1/3", "2/3", 0.0862], ["Cr", "2d", "1/3", "2/3", 0.4126], ["Ga", "2d", "1/3", "2/3", 0.7498], ["C", "1a", 0, 0, 0], ["C", "1b", 0, 0, 0.5]], "relaxed_in": "r²SCAN", "starting_structure": "a calculated one from the Open Quantum Materials Database"}, "ground_state": {"method": "r²SCAN", "program": "our DFT code", "energy_above_hull_meV_per_atom": 32, "magnetic_order": "antiferromagnetic"}, "notes_on_the_results": {"notes": ["Part of Ga 4p lies far down, among the s bands, which pull its lower mark down to −8.3 eV, so that isn't given as a value.", "Within 1.5 eV of the Fermi level the density of states, per eV and atom and averaged over about 0.1 eV, is highest (1.09) at the upper end of that range. Within 1.5 eV of the Fermi level it is lowest (0.41) at +0.15 eV.", "The remaining notes are on the crystal's structure and ground state.", "In its magnetic order, a distortion strains the crystal by up to 0.4% and shifts atoms by up to 0.05 Å, which is averaged out in the structure that is given."]}, "run_times": {"this_property": ["Our DFT code, r²SCAN single point with density of states (32 atoms, 126 k-points, 780-point k-mesh for the density of states, spin-polarised): 4.8 min on 16 vCPUs (AMD EPYC)."]}}